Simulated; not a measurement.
{"formula": "MgAs2O4", "space_group": "P4_2/mbc", "property": "phonon spectrum", "method": {"name": "harmonic phonons by finite displacements in r²SCAN", "program": "The DFT code for the forces and phonopy 4.13 for the interpolation, with our own scripts for the force constants and sums", "known_error": "In our tests of r²SCAN on insulators without moments, the highest optical frequency at Γ, without any longitudinal shift, was typically 1.3% from the measured one (91 crystals) and the entropy at 298 K 1.2% (62), with nine in ten within about 6 and 4%, but one soft polar mode was 30% too low."}, "notes": ["The force constants are from frozen waves at 6 distinct wavevectors, on a superlattice that is at least 11 Å across.", "The LO–TO splitting is from Born charges and ε∞ found by perturbation theory with r²SCAN.", "The sums over the modes are given whether or not the crystal survives to each temperature, and leave out anharmonicity and thermal expansion.", "An instability between the calculated wavevectors could be missed, as could a weak one to a uniform strain.", "The Debye temperature is that of a Debye spectrum with the same mean frequency, and can lie far from the usual one, which rests on the sound waves.", "The dispersion's lines are in the reciprocal axes of the conventional cell, and run from Γ up to the wave that doubles the primitive cell. A point with * is interpolated, which is least sure for the lowest branches, and can make a real mode imaginary. At ζ = 0 the longitudinal modes have their shift for that direction.", "The remaining notes are on the crystal's structure and ground state.", "The gap in r²SCAN is typically 20 to 30% too narrow, by our tests."], "caution": "The crystal's structure or ground state is in some doubt; see the notes after the results.", "values": {"has_imaginary_modes": false, "highest_frequency_cm-1": 853, "optical_frequencies_at_gamma_cm-1": [55, 82, 82, 96, 106, 108, 108, 137, 146, 146, 146, 147, 148, 153, 164, 164, 174, 175, 175, 183, 183, 192, 209, 209, 226, 233, 233, 240, 254, 261, 269, 269, 292, 316, 316, 329, 329, 332, 337, 337, 350, 376, 376, 388, 388, 397, 401, 420, 426, 430, 430, 430, 464, 464, 466, 466, 483, 484, 485, 506, 519, 520, 520, 551, 551, 552, 552, 558, 565, 592, 592, 597, 650, 753, 753, 779, 792, 792, 805, 825, 853], "frequencies_at_zone_boundary_cm-1": {"M": [33, 33, 65, 65, 72, 72, 82, 82, 88, 88, 141, 141, 149, 149, 159, 159, 160, 160, 162, 162, 171, 171, 190, 190, 200, 200, 226, 226, 255, 255, 257, 257, 258, 258, 265, 265, 272, 272, 339, 339, 342, 342, 369, 369, 375, 375, 376, 376, 402, 402, 427, 427, 432, 432, 447, 447, 465, 465, 465, 465, 484, 484, 513, 513, 546, 546, 550, 550, 551, 551, 560, 560, 607, 607, 608, 608, 775, 775, 799, 799, 805, 805, 842, 842], "X": [59, 59, 59, 59, 79, 79, 88, 88, 104, 104, 121, 121, 133, 133, 158, 158, 165, 165, 172, 172, 173, 173, 189, 189, 190, 190, 220, 220, 240, 240, 240, 240, 268, 268, 288, 288, 310, 310, 323, 323, 333, 333, 368, 368, 376, 376, 378, 378, 409, 409, 427, 427, 431, 431, 440, 440, 467, 467, 476, 476, 483, 483, 513, 513, 537, 537, 540, 540, 556, 556, 568, 568, 592, 592, 628, 628, 761, 761, 791, 791, 815, 815, 845, 845], "Z": [77, 77, 86, 86, 90, 90, 107, 107, 121, 121, 126, 126, 146, 146, 155, 155, 157, 157, 169, 169, 192, 192, 203, 203, 208, 208, 219, 219, 234, 234, 251, 251, 266, 266, 285, 285, 309, 309, 326, 326, 333, 333, 350, 350, 384, 384, 407, 407, 409, 409, 419, 419, 465, 465, 469, 469, 479, 479, 498, 498, 515, 515, 519, 519, 520, 520, 523, 523, 546, 546, 581, 581, 601, 601, 679, 679, 752, 752, 789, 789, 791, 791, 835, 835], "R": [80, 80, 84, 84, 92, 92, 95, 95, 121, 121, 126, 126, 140, 140, 147, 147, 162, 162, 177, 177, 203, 203, 208, 208, 212, 212, 223, 223, 230, 230, 237, 237, 264, 264, 276, 276, 310, 310, 326, 326, 347, 347, 354, 354, 388, 388, 388, 388, 416, 416, 419, 419, 469, 469, 473, 473, 484, 484, 487, 487, 505, 505, 507, 507, 529, 529, 531, 531, 563, 563, 569, 569, 614, 614, 640, 640, 762, 762, 784, 784, 816, 816, 821, 821], "A": [87, 87, 87, 87, 89, 89, 89, 89, 116, 116, 116, 116, 155, 155, 155, 155, 172, 172, 172, 172, 191, 191, 191, 191, 218, 218, 218, 218, 238, 238, 238, 238, 272, 272, 272, 272, 327, 327, 327, 327, 340, 340, 340, 340, 393, 393, 393, 393, 412, 412, 412, 412, 474, 474, 474, 474, 479, 479, 479, 479, 518, 518, 518, 518, 523, 523, 523, 523, 572, 572, 572, 572, 612, 612, 612, 612, 783, 783, 783, 783, 815, 815, 815, 815]}, "dispersion_cm-1": {"(ζ, 0, 0)": {"ζ = 0": [0, 0, 0, 55, 82, 82, 96, 106, 108, 112, 137, 146, 146, 146, 147, 148, 153, 164, 164, 174, 175, 176, 183, 183, 192, 209, 209, 226, 233, 234, 240, 254, 261, 269, 269, 292, 316, 323, 329, 329, 332, 337, 337, 350, 376, 376, 388, 397, 401, 420, 422, 426, 430, 431, 431, 464, 466, 466, 479, 483, 484, 485, 506, 519, 520, 520, 551, 551, 552, 558, 565, 569, 592, 597, 600, 650, 753, 779, 784, 792, 805, 825, 830, 853], "ζ = 1/4*": [32, 36, 44, 58, 76, 84, 93, 97, 106, 114, 127, 135, 135, 139, 153, 155, 157, 168, 172, 173, 173, 174, 184, 184, 190, 199, 212, 230, 235, 241, 244, 248, 248, 280, 281, 285, 311, 316, 325, 325, 335, 335, 349, 360, 376, 376, 382, 393, 402, 418, 425, 426, 428, 431, 431, 457, 465, 469, 473, 483, 483, 484, 508, 518, 526, 527, 547, 549, 553, 558, 566, 569, 588, 598, 609, 644, 755, 770, 790, 791, 806, 822, 836, 851], "ζ = 1/2": [59, 59, 59, 59, 79, 79, 88, 88, 104, 104, 121, 121, 133, 133, 158, 158, 165, 165, 172, 172, 173, 173, 189, 189, 190, 190, 220, 220, 240, 240, 240, 240, 268, 268, 288, 288, 310, 310, 323, 323, 333, 333, 368, 368, 376, 376, 378, 378, 409, 409, 427, 427, 431, 431, 440, 440, 467, 467, 476, 476, 483, 483, 513, 513, 537, 537, 540, 540, 556, 556, 568, 568, 592, 592, 628, 628, 761, 761, 791, 791, 815, 815, 845, 845]}, "(ζ, ζ, 0)": {"ζ = 0": [0, 0, 0, 55, 82, 82, 96, 106, 108, 112, 137, 146, 146, 146, 147, 148, 153, 164, 164, 174, 175, 176, 183, 183, 192, 209, 209, 226, 233, 234, 240, 254, 261, 269, 269, 292, 316, 323, 329, 329, 332, 337, 337, 350, 376, 376, 388, 397, 401, 420, 422, 426, 430, 431, 431, 464, 466, 466, 479, 483, 484, 485, 506, 519, 520, 520, 551, 551, 552, 558, 565, 569, 592, 597, 600, 650, 753, 779, 784, 792, 805, 825, 830, 853], "ζ = 1/4*": [17, 43, 61, 67, 75, 82, 89, 91, 97, 100, 128, 133, 141, 149, 150, 155, 160, 164, 170, 171, 173, 173, 185, 188, 190, 202, 217, 232, 233, 237, 241, 255, 258, 267, 281, 288, 295, 303, 330, 333, 335, 338, 356, 364, 376, 376, 378, 390, 400, 414, 427, 428, 429, 432, 432, 455, 464, 466, 471, 479, 483, 484, 509, 517, 531, 533, 548, 551, 552, 558, 564, 566, 589, 604, 609, 634, 761, 778, 784, 797, 804, 819, 837, 849], "ζ = 1/2": [33, 33, 65, 65, 72, 72, 82, 82, 88, 88, 141, 141, 149, 149, 159, 159, 160, 160, 162, 162, 171, 171, 190, 190, 200, 200, 226, 226, 255, 255, 257, 257, 258, 258, 265, 265, 272, 272, 339, 339, 342, 342, 369, 369, 375, 375, 376, 376, 402, 402, 427, 427, 432, 432, 447, 447, 465, 465, 465, 465, 484, 484, 513, 513, 546, 546, 550, 550, 551, 551, 560, 560, 607, 607, 608, 608, 775, 775, 799, 799, 805, 805, 842, 842]}, "(0, 0, ζ)": {"ζ = 0": [0, 0, 0, 55, 82, 82, 96, 106, 108, 108, 145, 146, 146, 146, 147, 148, 153, 164, 164, 174, 175, 175, 183, 183, 192, 209, 209, 226, 233, 233, 241, 254, 261, 269, 269, 292, 316, 316, 329, 329, 332, 337, 337, 350, 376, 376, 388, 388, 397, 401, 420, 426, 431, 431, 464, 464, 466, 466, 470, 484, 485, 506, 519, 520, 520, 551, 551, 552, 552, 558, 565, 592, 592, 597, 650, 696, 753, 753, 779, 792, 792, 805, 825, 853], "ζ = 1/4*": [44, 44, 64, 84, 94, 94, 102, 108, 109, 109, 131, 135, 135, 147, 148, 163, 163, 164, 170, 170, 170, 176, 199, 199, 200, 214, 218, 228, 228, 238, 247, 259, 269, 272, 272, 280, 298, 298, 315, 315, 336, 336, 336, 355, 392, 392, 397, 404, 404, 405, 420, 454, 459, 459, 463, 473, 473, 476, 481, 485, 486, 486, 490, 516, 535, 535, 535, 545, 545, 555, 578, 591, 591, 604, 660, 692, 752, 752, 782, 790, 790, 800, 827, 847], "ζ = 1/2": [77, 77, 86, 86, 90, 90, 107, 107, 121, 121, 126, 126, 146, 146, 155, 155, 157, 157, 169, 169, 192, 192, 203, 203, 208, 208, 219, 219, 234, 234, 251, 251, 266, 266, 285, 285, 309, 309, 326, 326, 333, 333, 350, 350, 384, 384, 407, 407, 409, 409, 419, 419, 465, 465, 469, 469, 479, 479, 498, 498, 515, 515, 519, 519, 520, 520, 523, 523, 546, 546, 581, 581, 601, 601, 679, 679, 752, 752, 789, 789, 791, 791, 835, 835]}}, "density_of_states": {"bin_width_cm-1": 50, "percent_of_modes": [1, 9, 7, 12, 9, 7, 6, 6, 6, 11, 8, 6, 3, 0, 0, 5, 4, 0]}, "mean_frequency_cm-1": 368, "mean_frequency_by_element_cm-1": {"Mg": 348, "As": 231, "O": 441}, "debye_temperature_of_the_mean_frequency_K": 706, "widest_gap_cm-1": 56, "branch_groups": [{"branches": 76, "range_cm-1": [0, 696], "kinetic_energy_percent": {"O": 54, "As": 30, "Mg": 16}}, {"branches": 8, "range_cm-1": [752, 853], "kinetic_energy_percent": {"O": 88, "As": 11}}], "zero_point_energy_meV_per_atom": 68.4, "vibrational_free_energy_meV_per_atom": {"50 K": 68, "100 K": 67, "200 K": 57, "298 K": 41, "600 K": -45, "1000 K": -214}, "vibrational_entropy_J_per_K_mol_atoms": {"50 K": 1.4, "100 K": 4.9, "200 K": 12.7, "298 K": 19.4, "600 K": 34.2, "1000 K": 46.3}, "isochoric_heat_capacity_J_per_K_mol_atoms": {"50 K": 3.0, "100 K": 7.7, "200 K": 14.8, "298 K": 18.8, "600 K": 23.0, "1000 K": 24.2}, "isochoric_specific_heat_at_298_K_J_per_g_K": 0.553, "mean_on_site_force_constant_N_per_m": {"Mg": 200, "As": 369, "O": 225}, "rms_displacement_along_one_axis_at_298_K_Å": {"Mg": 0.084, "As": 0.086, "O": 0.099}, "rms_displacement_along_one_axis_at_0_K_Å": {"Mg": 0.05, "As": 0.04, "O": 0.059}, "rms_displacement_by_axis_at_298_K_Å": {"Mg": {"c": 0.067, "perpendicular to c": 0.092}, "As": {"c": 0.08, "perpendicular to c": 0.088}, "O": {"c": 0.078, "perpendicular to c": 0.108}}}, "structure": {"cell": {"a": 8.304, "c": 5.684}, "sites": [["Mg", "4d", 0, 0.5, 0.25], ["As", "8h", 0.1709, 0.187, 0], ["O", "8g", 0.1838, 0.6838, 0.25], ["O", "8h", 0.1313, 0.3907, 0]], "relaxed_in": "r²SCAN", "starting_structure": "a calculated one from the Alexandria database"}, "ground_state": {"method": "r²SCAN", "program": "dft", "energy_above_hull_meV_per_atom": 0, "magnetic_order": "none"}, "notes_on_the_results": {"notes": ["The optical frequencies at Γ are without the shift of the longitudinal modes, which takes none above the highest.", "The zone's boundary is listed only where a wave doubles the cell. The softest mode there has 56% of its kinetic energy on As, 28% on O and 16% on Mg, and moves the atoms mostly perpendicular to c. Mg moves furthest.", "The remaining notes are on the crystal's structure and ground state.", "Learned potentials relaxed some other structures of this formula and put them higher, and DFT didn't calculate them, so one may still be lower."]}, "run_times": {"this_property": ["r²SCAN single point (28 atoms, 64 k-points): 33 s on 4 vCPUs (AMD EPYC).", "r²SCAN single point, 57 runs: from 15 s (28 atoms, 64 k-points) to 53 s (56 atoms, 32 k-points) on 16 vCPUs (AMD EPYC), summing to 33 min.", "r²SCAN DFPT permittivity and Born charges with their ground state (28 atoms, 24 k-points, further k-points of its own for the field's response): 11 s on 16 vCPUs (AMD EPYC).", "phonopy, phonon spectrum and thermal properties from given force constants (28 atoms): 6 s on 4 vCPUs (AMD EPYC).", "phonopy, phonon density of states from given force constants (28 atoms): 3 s on 4 vCPUs (AMD EPYC).", "phonopy, phonon dispersion from given force constants (28 atoms): 3 s on 4 vCPUs (AMD EPYC).", "Together these used 8.9 vCPU-hours."]}}